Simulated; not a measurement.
{"conductor": "Al3Sc (L12)", "boundary": "Σ5 (310)[001] symmetric tilt boundary", "disorientation_deg": 36.9, "guest": "Zn in place of Al", "series": ["The resistance that guests add to the Σ5 (310)[001] symmetric tilt boundary of Al3Sc (L12)", "The resistance that Zn adds to conductors' grain boundaries"], "method": "Landauer transmission at zero bias between two semi-infinite perfect crystals, from plane-wave PAW DFT in our DFT code, in r²SCAN, PBEsol and LAK (the meta-GGA of Lebeda, Aschebrock and Kümmel), all on one structure. The junction's potential comes from a slab of 156 atoms, with about 15 Å or more of each crystal, k-points that span 38 Å or more, a Gaussian smearing of 0.1 eV and no search for lower electronic states. Each crystal's potential comes from a bulk run of its own. The plane waves fade out smoothly around 360 eV in r²SCAN, 300 eV in PBEsol and 570 eV in LAK. The conductance per area, G, is averaged over the electrons' energies at 300 K, with the atoms at rest, and is summed over 608 inequivalent k-points in r²SCAN, which the program refined. With G₁ and G₂ the perfect crystals' ballistic conductances, the specific resistance is 1/G − (1/G₁ + 1/G₂)/2, a formula that takes the arriving electrons' directions to be randomised. 1 fΩ m² is 10⁻¹⁵ Ω m². Those sizes and methods are of the cell with 1.89 guests per nm². The clean boundary has the same cutoffs, in its own repeat.", "structure_found_by": "The clean boundary is flat, ordered and at 0 K. 14,203 trials on interatomic potentials, ranked by the learned potential PET-MAD, proposed its forms, at the crystal's own composition. r²SCAN relaxed the best in a periodic bicrystal, whose boundaries are about 15 Å apart, and this is the lowest that ended soundly, or the simplest that ties with it. It was then set between two perfect crystals at r²SCAN's lattice, which were held at the offset of that bicrystal's grains, and r²SCAN relaxed the 21 Å between them again, in a slab with about 7 Å or more of each. At 0.95 guests per nm², a learned potential proposed the guest's sites, r²SCAN relaxed 9 of them, and the lowest sound one was taken. Each denser cell starts from that site in a smaller repeat, with no new search, so it needn't be the lowest form at its coverage, and whether it would form wasn't calculated. Every cell was relaxed as a bicrystal with guests at one of its two boundaries, whose grains could part and slide, and then between perfect crystals as the clean one was. The guests are an ordered array, and not a random one. The dilute guest had no moment over 0.1 μB, so no cell has spin.", "tests": "On 15 ordered grain boundaries in 11 conductors, 25 Å of each crystal in the slab changed the resistance by at most 0.5%. Relaxing a region about 10 Å thicker around each of those boundaries changed its resistance by at most 2%. As a second code, SIESTA with TBtrans repeated 200 of our smaller ordered boundaries in PBEsol, on the same structures and by the same formula. Of those, 95 had a guest, and 183 were drawn at random. It gave no result on 2 more. Our DFT code's whole resistance differed from SIESTA's by a median 1.3%, and by at most 20%. In seven null tests, in which the guest was the host's own atom in a shaken supercell, the resistance came within 1.5% of the clean boundary's, and our margin for a real change is twice that. Without the refined run, what the guests add in the main method moved by a median 0.2% of the clean boundary's resistance, and by at most 3%, in 51 cells of 19 cases. A null test at copper's coherent twin was then 3.6% off, so without that run the margin is 7% at a boundary that reflects under a tenth.", "lab_check": "We found no usable measurement of what a known amount of an impurity adds to a boundary's resistance. On elemental metals' clean boundaries this method missed its lab check, as in earlier studies, since real polycrystals resisted up to several times as much.", "the_dilute_site": {"about": "In r²SCAN, PBEsol and RPBE, on r²SCAN's structures, scaled to each method's lattice, at a fixed length and at 0 K. A negative energy favours the boundary over the guest's lowest such site in the bulk. In 20 tests, twice the area moved such an energy by about 0.04 eV on average (3 to 6% of the mean size), and by 0.2 eV at most. The lab check above isn't of these energies.", "sort": "in place of Al", "distance_from_the_boundary's_plane_A": 0.85, "segregation_energy_eV": {"r²SCAN": -0.27, "PBEsol": -0.25, "RPBE": -0.2}}, "by_coverage": [{"guests_per_nm2": 0.95, "guests'_spacing_along_their_rows_and_between_those_A": [8.2, 12.9], "doubts": ["Some of these results are doubtful; see the notes after them."], "results": {"r²SCAN": {"specific_resistance_fOhm_m2": 1.8, "conductance_per_fOhm_m2": 0.2837, "perfect_crystal's_ballistic_conductance_per_fOhm_m2": 0.579, "percent_of_channels_reflected": 51.0, "program's_estimate_of_the_k_sum's_error_in_the_conductance_percent": 0.7}, "PBEsol": {"specific_resistance_fOhm_m2": 1.76, "conductance_per_fOhm_m2": 0.287, "perfect_crystal's_ballistic_conductance_per_fOhm_m2": 0.581, "percent_of_channels_reflected": 50.6, "program's_estimate_of_the_k_sum's_error_in_the_conductance_percent": 0.7}, "LAK": {"specific_resistance_fOhm_m2": 1.82, "conductance_per_fOhm_m2": 0.2815, "perfect_crystal's_ballistic_conductance_per_fOhm_m2": 0.577, "percent_of_channels_reflected": 51.2, "program's_estimate_of_the_k_sum's_error_in_the_conductance_percent": 0.7}}, "clean_boundary's_specific_resistance_fOhm_m2": {"r²SCAN": 1.79, "PBEsol": 1.76, "LAK": 1.81}, "added_resistance_fOhm_m2": {"r²SCAN": 0.01, "PBEsol": 0.01, "LAK": 0.01}, "added_as_percent_of_the_clean": {"r²SCAN": 0, "PBEsol": 0, "LAK": 1}, "agreement": "The change is within our margin of 3% in every method.", "in_r²SCAN": {"guest's_neighbours_within_1.25_times_its_shortest_bonds_A": {"Al": [2.61, 2.67, 2.69, 2.7, 2.7, 2.73, 2.83, 2.83], "Sc": [3.01, 3.01]}, "widening_over_the_clean_boundary_A": -0.02, "grains'_slide_from_the_start_A": 0.03, "largest_change_in_a_distance_under_3.5_A_from_the_start_A": 0.02, "guest's_Bader_charge_e": "left out, as the program doubted its basins"}, "notes_on_the_results": {"doubts": ["In r²SCAN and PBEsol and LAK this cell or the clean one lacks the second, refined self-consistent run, so their difference is less sure."]}}, {"guests_per_nm2": 1.89, "guests'_spacing_along_their_rows_and_between_those_A": [4.1, 12.9], "doubts": ["Some of these results are doubtful; see the notes after them."], "results": {"r²SCAN": {"specific_resistance_fOhm_m2": 1.85, "conductance_per_fOhm_m2": 0.2791, "perfect_crystal's_ballistic_conductance_per_fOhm_m2": 0.578, "percent_of_channels_reflected": 51.7, "program's_estimate_of_the_k_sum's_error_in_the_conductance_percent": 0.7}, "PBEsol": {"specific_resistance_fOhm_m2": 1.82, "conductance_per_fOhm_m2": 0.2828, "perfect_crystal's_ballistic_conductance_per_fOhm_m2": 0.581, "percent_of_channels_reflected": 51.3, "program's_estimate_of_the_k_sum's_error_in_the_conductance_percent": 0.6}, "LAK": {"specific_resistance_fOhm_m2": 1.88, "conductance_per_fOhm_m2": 0.2768, "perfect_crystal's_ballistic_conductance_per_fOhm_m2": 0.577, "percent_of_channels_reflected": 52.0, "program's_estimate_of_the_k_sum's_error_in_the_conductance_percent": 0.7}}, "clean_boundary's_specific_resistance_fOhm_m2": {"r²SCAN": 1.79, "PBEsol": 1.76, "LAK": 1.81}, "added_resistance_fOhm_m2": {"r²SCAN": 0.06, "PBEsol": 0.06, "LAK": 0.07}, "added_as_percent_of_the_clean": {"r²SCAN": 4, "PBEsol": 3, "LAK": 4}, "agreement": "All 3 methods with a value have it raise the resistance, by 3% to 4%.", "in_r²SCAN": {"guest's_neighbours_within_1.25_times_its_shortest_bonds_A": {"Al": [2.61, 2.65, 2.69, 2.69, 2.7, 2.72, 2.83, 2.83], "Sc": [3.0, 3.0]}, "widening_over_the_clean_boundary_A": -0.04, "grains'_slide_from_the_start_A": 0.07, "largest_change_in_a_distance_under_3.5_A_from_the_start_A": 0.05, "guest's_Bader_charge_e": "left out, as the program doubted its basins"}, "notes_on_the_results": {"doubts": ["In r²SCAN and PBEsol and LAK this cell or the clean one lacks the second, refined self-consistent run, so their difference is less sure."]}}], "the_boundary": {"about": "In r²SCAN, for the clean boundary in the periodic bicrystal. A bond joins unlike atoms within 3.61 Å. An atom is disturbed if its neighbours lie, as a root mean square, over a tenth of the shortest bond from their places in either grain.", "lattice_constants_A": [4.087, 4.087, 4.087], "energy_J_m2": 0.948, "excess_volume_A3_per_A2": 0.36, "repeat's_area_A2": 52.8, "the_boundary's_plane_is": "no mirror or glide plane", "disturbed_atoms_per_nm2": 36.0, "net_bonds_missing_per_nm2": 7.6, "shortest_distances_A": {"bicrystal": {"Al–Al": 2.54, "Al–Sc": 2.85, "Sc–Sc": 3.39}, "bulk": {"Al–Al": 2.89, "Al–Sc": 2.89, "Sc–Sc": 4.09}}}, "structure_at_1.89_guests_per_nm2": {"guest's_place_among_the_atoms_between_counted_from_0": 33, "repeat_in_the_plane_A": [[4.0866, 0.0, 0.0], [0.0, 12.923, 0.0]], "lower_crystal": {"fills_the_heights_below_A": 4.194, "vectors_A": [[4.0866, 0.0, 0.0], [0.0, 12.923, 0.0], [0.0, -3.8769, 1.2923]], "atoms_A": [["Sc", 3.065, 3.497, 4.517], ["Al", 5.108, 1.559, 5.163], ["Al", 5.108, 4.144, 6.455], ["Al", 3.065, 2.205, 7.101]]}, "atoms_between_A": [["Al", 3.065, 9.959, 4.52], ["Sc", 3.065, 3.503, 4.524], ["Al", 1.022, 8.023, 5.172], ["Al", 1.022, 1.565, 5.168], ["Al", 3.065, 6.086, 5.819], ["Sc", 3.065, 12.553, 5.81], ["Al", 1.022, 4.158, 6.467], ["Al", 1.022, 10.608, 6.453], ["Al", 3.065, 2.218, 7.106], ["Sc", 3.065, 8.664, 7.126], ["Al", 1.022, 0.277, 7.739], ["Al", 1.022, 6.732, 7.757], ["Al", 3.065, 11.258, 8.377], ["Sc", 3.065, 4.802, 8.417], ["Al", 1.022, 9.305, 9.057], ["Al", 1.022, 2.862, 9.068], ["Sc", 3.065, 0.908, 9.675], ["Al", 3.065, 7.373, 9.752], ["Al", 1.022, 11.913, 10.308], ["Al", 1.022, 5.484, 10.364], ["Sc", 3.065, 9.977, 10.918], ["Al", 3.065, 3.455, 11.006], ["Al", 1.022, 1.532, 11.649], ["Al", 1.022, 8.087, 11.761], ["Al", 3.065, 12.492, 12.319], ["Sc", 3.065, 6.04, 12.372], ["Al", 1.022, 4.047, 12.67], ["Al", 1.022, 10.692, 12.8], ["Sc", 3.065, 2.242, 13.791], ["Al", 1.022, 0.201, 14.036], ["Sc", 3.065, 8.991, 14.117], ["Al", 1.022, 6.863, 14.18], ["Al", 1.022, 4.316, 15.191], ["Zn", 1.022, 10.773, 15.405], ["Al", 3.065, 6.329, 15.753], ["Al", 3.066, 12.686, 15.799], ["Al", 1.022, 8.307, 16.386], ["Sc", 1.022, 1.734, 16.483], ["Al", 3.066, 3.684, 16.968], ["Al", 3.065, 10.097, 17.028], ["Sc", 1.022, 5.647, 17.744], ["Al", 1.022, 12.07, 17.768], ["Al", 3.066, 7.584, 18.361], ["Al", 3.066, 1.085, 18.383], ["Al", 1.022, 3.046, 19.016], ["Sc", 1.022, 9.485, 19.07], ["Al", 3.066, 11.438, 19.672], ["Al", 3.066, 4.979, 19.666], ["Sc", 1.023, 0.456, 20.324], ["Al", 1.023, 6.914, 20.333], ["Al", 3.066, 2.394, 20.969], ["Al", 3.066, 8.851, 20.988], ["Al", 1.023, 10.799, 21.636], ["Sc", 1.023, 4.326, 21.614], ["Al", 3.066, 12.732, 22.277], ["Al", 3.066, 6.263, 22.261], ["Al", 1.023, 1.747, 22.919], ["Sc", 1.023, 8.209, 22.926], ["Al", 3.066, 3.682, 23.562], ["Al", 3.066, 10.148, 23.572], ["Al", 1.023, 5.614, 24.209], ["Sc", 1.023, 12.085, 24.221], ["Al", 3.066, 7.552, 24.86], ["Al", 3.066, 1.099, 24.856]], "upper_crystal": {"fills_the_heights_above_A": 25.189, "vectors_A": [[-4.0866, 0.0, 0.0], [0.0, -12.923, 0.0], [0.0, 3.8769, 1.2923]], "atoms_A": [["Sc", 1.023, 4.324, 21.636], ["Al", -1.021, 6.263, 22.282], ["Al", -1.021, 3.678, 23.574], ["Al", 1.023, 5.616, 24.22]]}}, "run_times": ["r²SCAN relaxation between two leads, in our DFT code (108 atoms): 12 s on one H200.", "r²SCAN relaxation of a bicrystal and its third vector, in our DFT code, 4 runs (88 to 176 atoms): 22 to 120 s each on 32 vCPUs (AMD EPYC).", "r²SCAN relaxation between two leads, in our DFT code (216 atoms): 178 s on 32 vCPUs (AMD EPYC).", "r²SCAN transmission in our DFT code, 3 runs (156 to 312 atoms): 77 to 243 s each on one H100.", "PBEsol transmission in our DFT code, 2 runs (156 to 312 atoms): 99 to 226 s each on one H100.", "LAK transmission in our DFT code, 3 runs (156 to 312 atoms): 126 to 459 s each on one H100.", "PBEsol transmission in our DFT code (156 atoms): 1,074 s on 32 vCPUs (AMD EPYC 9755).", "r²SCAN relaxation between two leads, in our DFT code (108 atoms): 15 s on one H100."]}